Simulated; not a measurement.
{"formula": "Ca3CuGe3", "space_group": "C2/m", "property": "optical response and colour of a metal", "method": {"name": "r²SCAN", "program": "dft", "known_error": "In our tests on 21 metals, its reflectance near 633 nm missed the measured one by 4 percentage points in the median, but by 19 to 28 in copper, TiN and AuAl₂, and in an earlier test by 38 in VN."}, "notes": ["The spectrum is that of independent particles, without local fields or spin–orbit coupling. The free electrons' damping isn't calculated, but taken as 0.1 eV. The transitions between bands are smeared by 0.1 eV, and their lifetimes, which would smooth peaks and dips, are left out.", "A reflectance is a flat surface's at normal incidence, and the colour is that of its mirror reflection in daylight. They and ε are means over polarisations. The film is free-standing and has that mean ε, and the sunlight is AM1.5G. The sphere is far smaller than the wavelength, and a value for a range is a mean over photon energy.", "The lowest plasmon is taken as the first energy at which ε₁ rises through zero with an ε₂ under 2, or under 5 if that zero is sharp. The strongest peak of energy loss can lie far higher. Over 8 eV ε₁ often grazes zero, so the plasmon can be many eV wide, and another zero could have counted. Its energy hasn't been tested against measurement."], "structure": {"cell": {"a": 10.599, "b": 4.41, "c": 14.233, "beta": 110.96}, "sites": [["Ca", "4i", 0.0435, 0, 0.3849], ["Ca", "4i", 0.0982, 0, 0.9203], ["Ca", "4i", 0.2478, 0, 0.2305], ["Cu", "4i", 0.2488, 0, 0.6031], ["Ge", "4i", 0.3691, 0, 0.4577], ["Ge", "4i", 0.3902, 0, 0.9237], ["Ge", "4i", 0.455, 0, 0.7655]], "relaxed_in": "r²SCAN", "starting_structure": "a calculated one from the Alexandria database"}, "values": {"unscreened_plasma_energy_of_free_electrons_eV": 2.66, "least_unscreened_plasma_energy_over_polarisations_eV": 1.72, "polarisation_of_plasmon_and_onset": "in the direction in which the crystal conducts best", "lowest_plasmon_eV": 13.87, "interband_onset_eV": null, "reflectance_percent": {"450 nm": 47, "550 nm": 45, "633 nm": 41, "650 nm": 40}, "permittivity_at_633_nm": {"ε1": 13, "ε2": 13}, "interband_ε2": {"0.5 eV": 13, "0.75 eV": 8.2, "1 eV": 11, "1.25 eV": 10, "1.5 eV": 9.0, "2 eV": 14, "3 eV": 15, "5 eV": 6.8}, "colour_CIELAB": {"L*": 72, "a*": -2, "b*": -3, "C*": 4}, "sunlight_absorbed_by_an_opaque_piece_percent": 57, "daylight_through_a_10_nm_film_percent": 26, "width_of_hyperbolic_range_eV": 0.22, "absorption_of_a_small_sphere_in_water_um2_per_um3": {"400 to 700 nm": 11, "700 to 1350 nm": 6.2}, "mean_interband_ε2_from_800_to_2500_nm": 9.8}, "ground_state": {"method": "r²SCAN", "program": "dft", "energy_above_hull_meV_per_atom": 0, "magnetic_order": "none"}, "notes_on_the_results": {"notes": ["The free electrons' plasma energy is 2.66 eV (3.6 along b, 2.3 at 10° from a and 1.7 nearly perpendicular to the ab plane). The plasmon is given for light polarised in the direction in which the crystal conducts best. That polarisation's ε₁ first rises through zero at 1.07 eV, but with an ε₂ of 6.6 that is too damped to count as a plasmon. The lowest zero that is sharp, or has little loss, is the plasmon at 13.87 eV.", "Up to 8 eV, the mean ε₂ of the transitions between bands has local peaks of 12 at 1.1 eV and 17 at 2.4 eV. For light polarised in the direction in which the crystal conducts best, the ε₂ of the transitions between bands is already over 1 at 0.3 eV, the lowest energy that is looked at, so no onset is given. A clear window, in which it stays under 1 just above the plasmon, is looked for only where the plasmon lies under 5 eV.", "At 633 nm, by axis, ε is 9.5 + 12i nearly perpendicular to the bc plane, 9.7 + 7.8i along b and 19 + 20i at 4° from c. Depending on the polarisation, the reflectance runs from 34 to 49%, a contrast of 15 points.", "Between 0.5 and 5 eV, a small sphere of it in water absorbs with its most prominent peak at 1.16 eV, where its cross-section for each volume is 6.9 μm² per μm³ and ε is 1.4 + 6.3i for the polarisation that absorbs most. By 5 eV that cross-section has risen further, to 76. The sphere's plasmon needs ε₁ near −3.5 and a small ε₂.", "From 0.62 eV to 0.84 eV the crystal is hyperbolic: ε₁ is negative for one polarisation and positive for another, and in both larger in size than ε₂. The loss matters least at 0.73 eV, where ε is −14 + 7.9i along b and 14 + 8.0i at 21° from c. Its lower end is set by the positive ε₁, and just beyond it ε is 8.8 + 9.0i at 30° from c. Its upper end is set by the negative ε₁, and just beyond it ε is −6.4 + 6.4i along b."]}, "run_times": {"this_property": ["r²SCAN single point with independent-particle optics (14 atoms, 225 k-points, 210 bands, k·p interpolation between the k-points): 87 s on 16 vCPUs (AMD EPYC)."]}}